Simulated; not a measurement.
{"formula": "Rb4CuAgP2", "space_group": "C2/m", "property": "band gap", "method": {"name": "HSE06, without phonons or spin–orbit coupling, but for the values that name the coupling", "program": "dft", "known_error": "In our tests on 80 compounds of Cu or Ag, HSE06 missed the measured gap by 0.35 eV on average, and was usually too narrow."}, "structure": {"cell": {"a": 7.68, "b": 10.266, "c": 5.963, "beta": 91.67}, "sites": [["Rb", "8j", 0.1414, 0.3307, 0.2506], ["Cu", "2a", 0, 0, 0], ["Ag", "2c", 0, 0, 0.5], ["P", "4i", 0.2332, 0, 0.2317]], "relaxed_in": "r²SCAN+rVV10", "starting_structure": "a calculated one from the Open Quantum Materials Database"}, "values": {"band_gap_eV": 1.83, "gap_type": "direct", "valence_top_at": "Γ", "conduction_bottom_at": "Γ", "least_direct_gap_eV": 1.83, "band_gap_with_spin_orbit_eV": 1.83}, "ground_state": {"method": "r²SCAN+rVV10", "program": "dft", "energy_above_hull_meV_per_atom": 1, "band_gap_eV": 1.32, "magnetic_order": "none"}, "notes_on_the_results": {"notes": ["Spin–orbit coupling doesn't change the gap in r²SCAN on this structure, and so is taken not to change HSE06's."]}, "run_times": {"this_property": ["HSE06 single point with band energies (8 atoms, 75 k-points, bands at 5 k-points): 15 s on 16 vCPUs (AMD EPYC).", "r²SCAN single point, 2 runs (8 atoms): 7 s (36 k-points) and 15 s (160 k-points) on 4 vCPUs.", "r²SCAN single point with band energies, 2 runs (8 atoms, 36 k-points): 8 s (bands at 5 k-points) and 41 s (bands at 100 k-points) on 4 vCPUs (Intel Xeon).", "r²SCAN+SOC single point with band energies (8 atoms, 36 k-points, with a search for the band edges over many further k-points): 12 s on 16 vCPUs (AMD EPYC).", "Together these used 12 vCPU-minutes.", "Of these, the runs added for a study of the band edges with spin–orbit coupling (methods run: r²SCAN, r²SCAN+SOC) used 7.9 vCPU-minutes.", "A calculation may also rest on runs that weren't added for it."]}}